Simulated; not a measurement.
{"formula": "LiTl3Br4", "space_group": "Pmn2_1", "property": "Bader charges", "method": {"name": "r²SCAN+rVV10, with Bader's analysis of the density", "program": "our DFT code", "known_error": "In our tests on over 100 crystals, our DFT code's and VASP's mean charges of an element differed by 0.01 e in the median, and by about 0.3 e at most, in perchlorates, where our DFT code's match a calculation with all the electrons."}, "notes": ["Sites are numbered by element in the order of the structure's list, and are given only where an element's atoms differ by 0.05 e or more.", "A Bader charge is not an oxidation state: in a salt it's usually smaller, and in an alloy it also counts how the atoms share the space.", "Our own script averages the atoms' charges, and gives any maximum of the density on a bond between two like atoms of a non-metal or metalloid to those atoms.", "The values leave out spin–orbit coupling.", "The remaining notes are on the crystal's structure and ground state.", "Without spin–orbit coupling, the gap in r²SCAN+rVV10 of a halide of Tl or Pb is typically about 10% too narrow.", "With spin–orbit coupling a gap in r²SCAN+rVV10 is usually too narrow, so it needn't be nearer the real one than the gap without."], "values": {"mean_charges_e": {"Li": 0.9, "Tl": 0.66, "Br": -0.72}, "charges_of_unlike_sites_e": {"Br1": -0.69, "Br2": -0.75, "Br3": -0.72}, "mean_basin_volumes_Å3": {"Li": 4.0, "Tl": 33.8, "Br": 42.3}}, "structure": {"cell": {"a": 9.061, "b": 9.72, "c": 6.432}, "sites": [["Li", "2a", 0, 0.2157, 0], ["Tl", "2a", 0, 0.9115, 0.4376], ["Tl", "4b", 0.1891, 0.6536, 0.9255], ["Br", "2a", 0, 0.2428, 0.4025], ["Br", "2a", 0, 0.9602, 0.9384], ["Br", "4b", 0.248, 0.3287, 0.9192]], "relaxed_in": "r²SCAN+rVV10", "starting_structure": "a calculated one from the Alexandria database"}, "ground_state": {"method": "r²SCAN+rVV10", "program": "our DFT code", "energy_above_hull_meV_per_atom": 95, "magnetic_order": "none"}, "notes_on_the_results": {"notes": ["The basins leave out 3% of the cell, where the density is under 0.001 electrons per bohr³."]}, "run_times": {"this_property": ["Our DFT code, r²SCAN+rVV10 single point with Bader charges (16 atoms, 72 k-points): 9 s on 16 vCPUs (AMD EPYC)."]}}